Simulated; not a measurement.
{"material": "amorphous Si₆₆Sr₂₁Ge₁₃ oxide", "family": "silicate glasses and oxynitrides", "design": {"base": "Si", "second": "Sr", "second_percent": 21, "third": "Ge", "third_percent": 13, "fourth": null, "fourth_percent": 0, "nitrogen": 0}, "nominal_atomic_percent": {"Ge": 4.66, "O": 64.16, "Si": 23.66, "Sr": 7.53}, "method": "One cell of this glass, which learned potentials quenched from the melt and DFT then relaxed. One cell's values scatter about the glass's. Springs kept the hot anions from pairing. So fast a quench leaves more disorder than a real glass has, and the composition may really crystallise or unmix. VASP then calculated the cells in r²SCAN+rVV10 at one k-point, without spin. A cell counts as relaxed if no force is over 0.15 eV/Å. A learned potential proposes how the ions follow a strain or a field, and directions in which it slides are pinned. That can leave one cell's modulus a fifth too high. The moduli are Voigt's averages, an upper bound. Neighbours are counted within 1.32 times the cation's usual distance to its three nearest anions, and their means are over the cations. The mean bond length averages each kind of bond's median. The formation energy is from the elements' crystals and molecules, whose runs had their own cutoff and k-meshes, with no correction. The electrons' responses are plain r²SCAN's. The spectrum is of independent electrons on a finer mesh, with the empty bands raised by HSE06's shift. Tauc's line is fitted where α is 30,000 to 200,000 per cm, and no gap is given where it ends well below the cells' lowest transitions. The index is at 633 nm, from ε∞ in a finite field, with that spectrum's dispersion.", "check_against_measurements": {"summary": "Against measurements on dense films and bulk glasses of oxides and oxynitrides, this method's mean error, and its root-mean-square error in a change, were: density 1% low and 5% (45 cases); Young's modulus 18% low and 21% (29 cases); index 1% high and 3% (34 cases); dielectric constant κ 3% low and 37% (76 cases); Tauc gap 13% low and 23% (31 cases, and 1 with no value). Over amorphous materials of all sorts, they were 1% high and 2% for 50 bond lengths, and 1% high and 13% for 53 coordination numbers. No formation energy or thermal conductivity was compared.", "properties": {"density": {"bar": "met", "least_change_taken_as_resolved": "12%"}, "Young's modulus": {"bar": "missed, with an error in a change of 21% (23% among films), against a bar of 11% and 64% for predicting no change", "least_change_taken_as_resolved": "26%"}, "refractive index": {"bar": "missed, with an error in a change of 4.1% among films, against a bar of 3.5% and 19% for predicting no change", "least_change_taken_as_resolved": "7%"}, "dielectric constant κ": {"bar": "missed, with an error in a change of 37% (45% among films), against a bar of 15% and 90% for predicting no change", "least_change_taken_as_resolved": "57%"}, "Tauc gap": {"bar": "missed, with an error in a change of 23%, against a bar of 9% and 39% for predicting no change", "least_change_taken_as_resolved": "26%"}, "mean bond length": {"bar": "missed, with an error in a change of 2.7% among films, against a bar of 2% and 22% for predicting no change", "least_change_taken_as_resolved": "4%"}, "mean coordination number": {"bar": "missed, with an error in a change of 13% (15% among films), against a bar of 10% and 69% for predicting no change", "least_change_taken_as_resolved": "17%"}}}, "atoms_in_the_cell": {"Ge": 5, "O": 63, "Si": 23, "Sr": 7}, "density_g_per_cm3": 3.13, "youngs_modulus_gpa": 71.092, "mean_coordination": 4.571, "mean_bond_length_angstrom": 1.935, "formation_energy_ev_per_atom": -2.876, "static_dielectric_constant": 6.921, "refractive_index": 1.586, "tauc_gap_ev": 5.635, "bulk_modulus_gpa": 53.098, "shear_modulus_gpa": 27.839, "electronic_dielectric_constant": 2.48, "hse06_gap_between_levels_at_gamma_ev": 4.766, "failures": [], "structure_from_the_learned_potential": {"cubic_cell_side_angstrom": 11.221, "positions_angstrom": {"Ge": [[0.263, 5.905, 2.692], [3.021, 4.572, 10.181], [3.448, 7.078, 8.288], [10.364, 10.513, 3.423], [5.098, 1.691, 8.248]], "O": [[8.811, 11.208, 3.667], [3.465, 6.786, 6.434], [1.698, 7.532, 8.365], [0.101, 10.848, 7.587], [7.814, 0.491, 10.384], [10.034, 4.098, 7.739], [8.338, 7.417, 1.432], [8.216, 6.968, 10.13], [9.743, 9.743, 10.668], [10.085, 4.08, 10.361], [4.765, 8.216, 8.234], [5.243, 7.756, 4.733], [10.319, 7.16, 8.167], [8.1, 3.89, 5.991], [2.732, 7.694, 4.062], [11.001, 10.665, 5.025], [7.37, 2.881, 0.37], [3.771, 2.779, 7.85], [0.177, 11.129, 2.178], [9.87, 6.306, 3.222], [6.979, 9.342, 5.772], [2.3, 9.569, 2.191], [2.194, 3.882, 5.883], [10.598, 1.816, 9.06], [5.76, 2.121, 9.821], [10.011, 8.87, 2.959], [9.706, 1.834, 6.414], [6.776, 0.935, 2.431], [0.739, 6.007, 6.374], [3.068, 2.808, 10.571], [1.115, 7.241, 1.94], [3.526, 7.459, 10.363], [8.195, 2.781, 9.086], [0.681, 2.563, 0.266], [6.436, 1.975, 7.139], [4.088, 5.115, 0.265], [2.271, 10.252, 6.072], [5.998, 4.274, 2.67], [2.316, 0.596, 0.745], [4.756, 0.194, 3.918], [4.872, 10.975, 1.242], [1.277, 5.194, 3.866], [4.678, 0.048, 8.354], [4.097, 5.433, 4.173], [8.903, 2.609, 2.942], [7.147, 9.264, 10.975], [3.494, 5.295, 8.69], [0.227, 8.538, 6.307], [5.931, 7.045, 0.355], [3.426, 1.555, 5.648], [1.343, 4.989, 10.545], [10.725, 4.009, 5.244], [4.032, 2.794, 3.409], [7.268, 1.614, 4.84], [1.606, 0.788, 9.54], [7.812, 7.593, 4.01], [3.764, 7.387, 1.72], [1.318, 1.947, 7.247], [5.607, 3.684, 5.31], [6.327, 9.542, 3.103], [10.971, 4.826, 1.4], [2.305, 0.822, 3.329], [8.068, 9.832, 8.547]], "Si": [[5.677, 10.949, 2.596], [4.334, 6.758, 0.337], [9.737, 3.188, 9.024], [8.028, 1.41, 3.39], [8.981, 7.65, 2.909], [7.363, 2.039, 10.262], [0.55, 1.008, 8.298], [9.653, 3.386, 6.291], [2.678, 2.564, 6.673], [0.437, 7.282, 7.315], [1.88, 1.676, 10.852], [2.492, 7.992, 2.499], [8.328, 10.171, 10.103], [0.198, 4.077, 0.037], [6.873, 2.834, 5.828], [4.986, 4.118, 3.871], [7.413, 7.676, 0.072], [1.799, 11.112, 2.118], [0.917, 4.759, 5.41], [3.883, 6.859, 4.904], [3.626, 1.351, 4.074], [0.74, 10.074, 6.23], [6.598, 8.606, 4.415]], "Sr": [[4.743, 9.812, 10.283], [5.109, 2.554, 1.062], [10.722, 7.668, 10.432], [4.503, 9.884, 6.421], [7.935, 7.578, 7.805], [8.246, 4.485, 1.801], [8.589, 11.088, 6.513]]}}, "structure_relaxed_by_dft": {"cubic_cell_side_angstrom": 11.174, "positions_angstrom": {"Ge": [[0.285, 5.881, 2.668], [3.013, 4.553, 10.125], [3.447, 7.062, 8.279], [10.28, 10.495, 3.4], [5.073, 1.66, 8.232]], "O": [[8.706, 11.138, 3.651], [3.459, 6.826, 6.409], [1.677, 7.488, 8.316], [0.115, 10.75, 7.562], [7.849, 0.514, 10.413], [10.005, 4.05, 7.655], [8.265, 7.314, 1.508], [8.247, 6.959, 10.124], [9.786, 9.72, 10.583], [10.033, 4.076, 10.267], [4.835, 8.134, 8.212], [5.22, 7.707, 4.656], [10.247, 7.166, 8.038], [8.073, 3.855, 5.921], [2.695, 7.679, 4.038], [10.888, 10.624, 5.012], [7.328, 2.923, 0.38], [3.755, 2.775, 7.869], [0.137, 11.148, 2.17], [9.87, 6.285, 3.274], [6.876, 9.36, 5.736], [2.25, 9.568, 2.2], [2.211, 3.823, 5.841], [10.526, 1.782, 9.002], [5.736, 2.045, 9.817], [9.976, 8.845, 2.906], [9.653, 1.784, 6.35], [6.716, 0.939, 2.389], [0.759, 5.943, 6.309], [3.056, 2.796, 10.532], [1.128, 7.213, 1.895], [3.493, 7.443, 10.296], [8.132, 2.779, 9.038], [0.66, 2.574, 0.262], [6.417, 1.953, 7.131], [4.046, 5.115, 0.285], [2.255, 10.293, 5.963], [5.971, 4.255, 2.701], [2.318, 0.656, 0.805], [4.712, 0.137, 3.873], [4.83, 10.91, 1.193], [1.319, 5.123, 3.799], [4.621, 0.022, 8.301], [4.032, 5.406, 4.159], [8.865, 2.587, 2.952], [7.203, 9.244, 11.039], [3.529, 5.273, 8.64], [0.317, 8.476, 6.185], [5.912, 7.03, 0.306], [3.492, 1.522, 5.68], [1.329, 4.986, 10.465], [10.705, 3.942, 5.162], [4.018, 2.759, 3.432], [7.161, 1.607, 4.802], [1.577, 0.751, 9.541], [7.82, 7.589, 4.072], [3.77, 7.43, 1.697], [1.323, 1.907, 7.236], [5.557, 3.708, 5.348], [6.32, 9.479, 3.036], [10.895, 4.843, 1.364], [2.248, 0.836, 3.391], [7.952, 9.803, 8.57]], "Si": [[5.641, 10.879, 2.545], [4.313, 6.755, 0.325], [9.681, 3.164, 8.95], [7.954, 1.4, 3.371], [8.964, 7.61, 2.944], [7.346, 2.038, 10.25], [0.541, 0.963, 8.278], [9.622, 3.337, 6.206], [2.687, 2.527, 6.67], [0.441, 7.237, 7.22], [1.864, 1.676, 10.827], [2.476, 7.994, 2.476], [8.338, 10.143, 10.107], [0.175, 4.084, 0.009], [6.822, 2.822, 5.814], [4.942, 4.099, 3.892], [7.422, 7.64, 0.118], [1.758, 11.111, 2.149], [0.941, 4.696, 5.343], [3.847, 6.843, 4.87], [3.611, 1.312, 4.096], [0.736, 10.039, 6.163], [6.561, 8.585, 4.381]], "Sr": [[4.847, 9.765, 10.215], [5.073, 2.56, 1.076], [10.778, 7.65, 10.29], [4.449, 9.8, 6.391], [7.798, 7.535, 7.819], [8.207, 4.487, 1.847], [8.493, 11.021, 6.525]]}}, "run_times": ["melt and quench on the learned potential PET-MAD-S 1.6 (with VASP's single points, to correct its pressure), 6 runs (98 to 103 atoms): 8,218 to 15,006 s each on 4 vCPUs (AMD EPYC).", "r²SCAN+rVV10 relaxation in VASP, 6 runs (98 to 103 atoms): 919 to 4,804 s each on 16 vCPUs (AMD EPYC, Intel Xeon).", "r²SCAN response to a field in VASP, 4 runs (98 to 100 atoms): 1,554 to 2,592 s each on 16 vCPUs (AMD EPYC).", "r²SCAN+rVV10 force constants in VASP, 4 runs (98 to 100 atoms): 955 to 1,401 s each on 16 vCPUs (AMD EPYC, Intel Xeon).", "r²SCAN+rVV10 elastic constants in VASP, 5 runs (98 to 103 atoms): 1,344 to 2,752 s each on 16 vCPUs (AMD EPYC, Intel Xeon).", "HSE06 levels in VASP, 4 runs (98 to 100 atoms): 203 to 286 s each on 16 vCPUs (AMD EPYC, Intel Xeon).", "r²SCAN optical spectrum in VASP, 4 runs (98 to 100 atoms): 534 to 1,045 s each on 16 vCPUs (AMD EPYC, Intel Xeon).", "r²SCAN+rVV10 elastic constants in VASP, with no result: 1,736 s on 16 vCPUs (AMD EPYC)."]}